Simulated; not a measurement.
{"formula": "C8H4N16O2", "space_group": "P2_1/c", "property": "effective masses", "method": {"name": "r²SCAN+rVV10 without spin–orbit coupling or phonons, as the bare bands' conductivity masses, averaged over each edge's carriers at 300 K", "program": "The DFT code and BoltzTraP2 26.3.1"}, "notes": ["A carrier's mass is the harmonic mean over directions.", "The distance to the next band is the least at one k-point, among the states within 0.1 eV of the edge.", "A density-of-states mass gives the effective density of states at 300 K, and can lie under the conductivity mass where a band isn't parabolic.", "Values are capped at 50 mₑ. A heavier mass is only rough, and the interpolation's noise can make it far too light.", "Coordinates of k are in the reciprocal axes of the conventional cell."], "caution": "Some of these results are doubtful; see the notes after them.", "structure": {"cell": {"a": 8.643, "b": 6.685, "c": 11.298, "beta": 91.01}, "sites": [["C", "4e", 0.0094, 0.2209, 0.406], ["C", "4e", 0.1793, 0.7134, 0.2692], ["C", "4e", 0.4331, 0.6865, 0.3649], ["C", "4e", 0.4447, 0.2196, 0.5667], ["H", "4e", 0.0857, 0.2344, 0.4826], ["H", "4e", 0.2407, 0.6716, 0.9293], ["O", "4e", 0.3546, 0.0274, 0.1544], ["N", "4e", 0.0639, 0.2267, 0.8006], ["N", "4e", 0.0326, 0.7294, 0.7902], ["N", "4e", 0.1307, 0.643, 0.0777], ["N", "4e", 0.228, 0.6333, 0.1675], ["N", "4e", 0.2816, 0.7549, 0.8599], ["N", "4e", 0.3176, 0.1767, 0.0799], ["N", "4e", 0.4368, 0.0474, 0.5], ["N", "4e", 0.4901, 0.5306, 0.3108]], "relaxed_in": "r²SCAN+rVV10", "starting_structure": "a measured one from the Crystallography Open Database"}, "values": {"electron_mass_mₑ": 28, "electron_masses_by_direction_mₑ": {"along b": 13, "along c": 48, "normal to the bc plane": "over 50"}, "electron_density_of_states_mass_mₑ": 13, "effective_density_of_conduction_states_at_300_K_per_cm3": 1.2e+21, "conduction_bottom_at": "zone-boundary point k = (0.5, 0, 0)", "distance_to_the_next_conduction_band_eV": 0.0, "hole_mass_mₑ": 8.3, "hole_masses_by_direction_mₑ": {"at 3° from c": 3.5, "along b": 18, "at 3° from the normal to the bc plane": 44}, "hole_density_of_states_mass_mₑ": 8.6, "effective_density_of_valence_states_at_300_K_per_cm3": 6.4e+20, "valence_top_at": "zone-boundary point k = (0.5, 0, 0)", "distance_to_the_next_valence_band_eV": 0.0}, "ground_state": {"method": "r²SCAN+rVV10", "program": "dft", "energy_above_hull_meV_per_atom": 601, "magnetic_order": "none"}, "notes_on_the_results": {"notes": ["Electrons, whose edge lies at the zone-boundary point k = (0.5, 0, 0): 13.1 mₑ along b, 48.5 along c and 86 normal to the bc plane, with a harmonic mean of 27.7. Their density-of-states mass, with all bands and valleys, is 13.1 mₑ. At the edge's own wavevector, the next band lies 0.04 eV higher. Among the states within 0.1 eV of the edge, that vertical distance falls to zero.", "The gap of these bands, 1.57 eV, is well under HSE06's with spin–orbit coupling, 2.80, so their edges may be other states than the real ones, or have other shapes.", "The remaining notes are on the crystal's structure and ground state.", "The crystal's relaxation moved far from the starting structure.", "Its volume ends 8% smaller than in the measured structure from which it began. The calculation leaves out thermal and zero-point expansion.", "In our tests on crystals of molecules, so narrow a gap in r²SCAN+rVV10 was typically 25 to 40% narrower than HSE06's, which may itself be too narrow."], "on_the_method": {"known_error": "We have no test on crystals of molecules or on bands as narrow as its electrons' and holes', whose masses depend strongly on the functional, and whose real carriers often hop as small polarons."}}, "run_times": {"this_property": ["r²SCAN+rVV10 single point with band energies, 6 runs (60 atoms, 18 k-points): from 17 s (bands at 1 k-point) to 2.7 min (bands at 320 k-points) on 16 vCPUs, summing to 5.8 min.", "BoltzTraP2, band interpolation and Boltzmann transport (60 atoms, 10 bands, 255 irreducible k-points): 4 s on 4 vCPUs (AMD EPYC).", "Together these used 93 vCPU-minutes."]}}